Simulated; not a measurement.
{"series": "IrO(cod)* → Ir(cod)* + O* (cod is 1,5-cyclooctadiene, C8H12), on the clean faces of conductors", "what_changes": "the face", "about": "These values are gathered from the members' own records, and the series may have further members that aren't given here. A pair of members is compared in the methods that have both. The methods disagree on it if two put it in opposite orders, each by more than any stated margin, and it's otherwise too close to tell if one is within that margin. Signs are counted likewise. A percentage is null where the mean size is within the margin. Agreement between methods doesn't show that they're right.", "quantities": [{"quantity": "the reaction's energy, in eV", "methods_and_checks": ["Plane-wave PAW DFT. rev-vdW-DF2 made the structures and vibrations, from starts that learned potentials proposed, and r²SCAN+rVV10, optB88-vdW and RPBE are single points on those structures. optB88-vdW is close kin to rev-vdW-DF2, so their agreement shows little, and RPBE has no dispersion, so it binds large fragments too weakly. A star marks what is adsorbed. Each fragment is alone in its cell on a clean face, where a film that grows is crowded and rough. Energies are electronic, with no zero-point energy unless they say so. Against 9 binding energies of H, O and small molecules on Ru, Rh and Ir, derived from measurements, the mean absolute error was 0.33 eV (29% of the mean size) in rev-vdW-DF2, 0.49 (43%) in r²SCAN+rVV10, 0.33 (29%) in optB88-vdW and 0.29 (25%) in RPBE. In rev-vdW-DF2, all of them were too strong. RPBE's error is mostly that of NH₃ and two alkanes, which it binds too weakly or not at all. In rev-vdW-DF2, 7 differences between them of over 0.2 eV (0.61 on average) were 25% off, and 100% had the right sign. So rev-vdW-DF2 missed our pass mark (0.2 eV and 25%, with differences under 50% off and 85% right in sign). Trends between faces are barely tested. No measured case had a halogen, a precursor or a large ligand, or was on Mo or a compound. In all 26 whole reactions that were checked against tabulated enthalpies (of metal halides, carbonyls and RuO₄), all four methods put the way from the gaseous precursor to the film too far uphill, by a mean 1.6 to 1.9 eV a molecule (47% to 57% of the mean size). Their spread doesn't show this error, and how it's shared among the steps is unknown."], "members": [{"member": "Ir(100)", "rev-vdW-DF2": -0.42, "r²SCAN+rVV10": -0.38, "optB88-vdW": -0.46, "RPBE": -0.56}, {"member": "Ir(111)", "rev-vdW-DF2": -0.28, "r²SCAN+rVV10": -0.28, "optB88-vdW": -0.27, "RPBE": -0.35}, {"member": "Ir(211)", "rev-vdW-DF2": -0.7, "r²SCAN+rVV10": -0.64, "optB88-vdW": -0.75, "RPBE": -0.94}], "agreement": {"margin": 0.05, "all methods but RPBE": {"on_each_member's_sign": {"agree": 3, "disagree": 0}, "on_each_pair's_order": {"agree": 3, "disagree": 0}}, "all methods": {"on_each_member's_sign": {"agree": 3, "disagree": 0}, "on_each_pair's_order": {"agree": 3, "disagree": 0}}, "r²SCAN+rVV10 against rev-vdW-DF2": {"on_each_member's_sign": {"agree": 3, "disagree": 0}, "on_each_pair's_order": {"agree": 3, "disagree": 0}, "mean_difference": 0.0333, "mean_absolute_difference_as_percent_of_the_mean_size": 7.1, "mean_absolute_difference_in_changes_between_members_as_percent_of_their_mean_size": 14.3}, "optB88-vdW against rev-vdW-DF2": {"on_each_member's_sign": {"agree": 3, "disagree": 0}, "on_each_pair's_order": {"agree": 3, "disagree": 0}, "mean_difference": -0.0267, "mean_absolute_difference_as_percent_of_the_mean_size": 7.1, "mean_absolute_difference_in_changes_between_members_as_percent_of_their_mean_size": 14.3}, "RPBE against rev-vdW-DF2": {"on_each_member's_sign": {"agree": 3, "disagree": 0}, "on_each_pair's_order": {"agree": 3, "disagree": 0}, "mean_difference": -0.15, "mean_absolute_difference_as_percent_of_the_mean_size": 32.1, "mean_absolute_difference_in_changes_between_members_as_percent_of_their_mean_size": 40.5}}}, {"quantity": "the barrier, as the rise from the reactants to the highest of them, the top and the products, in eV", "methods_and_checks": ["Plane-wave PAW DFT. rev-vdW-DF2 made the structures and vibrations, from starts that learned potentials proposed, and r²SCAN+rVV10, optB88-vdW and RPBE are single points on those structures. optB88-vdW is close kin to rev-vdW-DF2, so their agreement shows little, and RPBE has no dispersion, so it binds large fragments too weakly. A star marks what is adsorbed. Each fragment is alone in its cell on a clean face, where a film that grows is crowded and rough. Energies are electronic, with no zero-point energy unless they say so. Against 15 barriers of small molecules on Ru, Rh, Ir and NiAl, derived from measurements (three are those of functionals that match molecular beams, one of them RPBE), the mean absolute error was 0.41 eV (46% of the mean size) in rev-vdW-DF2, 0.50 (55%) in r²SCAN+rVV10, 0.35 (39%) in optB88-vdW and 0.16 (18%) in RPBE. On average rev-vdW-DF2 put the 7 from the gas 0.56 eV (77%) too low, the 5 splittings on the surface 0.29 eV (31%) too low and the 3 recombinations 0.28 eV (22%) too high. In rev-vdW-DF2, 29 differences between them of over 0.2 eV (0.87 on average) were 58% off, and 86% had the right sign. So rev-vdW-DF2 missed our pass mark (0.2 eV and 25%, with differences under 50% off and 85% right in sign). RPBE met it. Trends between faces are barely tested. No measured case had a halogen, a precursor or a large ligand, or was on Mo or a silicide. In all 26 whole reactions that were checked against tabulated enthalpies (of metal halides, carbonyls and RuO₄), all four methods put the way from the gaseous precursor to the film too far uphill, by a mean 1.6 to 1.9 eV a molecule (47% to 57% of the mean size). Their spread doesn't show this error, and how it's shared among the steps is unknown."], "members": [{"member": "Ir(100)", "rev-vdW-DF2": 0.39, "r²SCAN+rVV10": 0.46, "optB88-vdW": 0.36, "RPBE": 0.37}, {"member": "Ir(111)", "rev-vdW-DF2": 0.07, "r²SCAN+rVV10": 0.1, "optB88-vdW": 0.07, "RPBE": 0.03}, {"member": "Ir(211)", "rev-vdW-DF2": 0.33, "r²SCAN+rVV10": 0.47, "optB88-vdW": 0.23, "RPBE": 0.22}], "agreement": {"margin": 0.05, "all methods but RPBE": {"on_each_member's_sign": {"agree": 3, "disagree": 0}, "on_each_pair's_order": {"agree": 2, "disagree": 0, "too_close_to_tell": 1}}, "all methods": {"on_each_member's_sign": {"agree": 2, "disagree": 0, "too_close_to_tell": 1}, "on_each_pair's_order": {"agree": 2, "disagree": 0, "too_close_to_tell": 1}}, "r²SCAN+rVV10 against rev-vdW-DF2": {"on_each_member's_sign": {"agree": 3, "disagree": 0}, "on_each_pair's_order": {"agree": 2, "disagree": 0, "too_close_to_tell": 1}, "mean_difference": 0.08, "mean_absolute_difference_as_percent_of_the_mean_size": 30.4, "mean_absolute_difference_in_changes_between_members_as_percent_of_their_mean_size": 34.4}, "optB88-vdW against rev-vdW-DF2": {"on_each_member's_sign": {"agree": 3, "disagree": 0}, "on_each_pair's_order": {"agree": 3, "disagree": 0}, "mean_difference": -0.0433, "mean_absolute_difference_as_percent_of_the_mean_size": 16.5, "mean_absolute_difference_in_changes_between_members_as_percent_of_their_mean_size": 31.2}, "RPBE against rev-vdW-DF2": {"on_each_member's_sign": {"agree": 2, "disagree": 0, "too_close_to_tell": 1}, "on_each_pair's_order": {"agree": 3, "disagree": 0}, "mean_difference": -0.0567, "mean_absolute_difference_as_percent_of_the_mean_size": 21.5, "mean_absolute_difference_in_changes_between_members_as_percent_of_their_mean_size": 28.1}}}]}